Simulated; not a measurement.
{"formula": "NaOsH2Br8", "space_group": "C2/m", "property": "effective masses", "method": {"name": "r²SCAN+rVV10 without spin–orbit coupling or phonons, as the bare bands' conductivity masses, averaged over each edge's carriers at 300 K", "program": "The DFT code and BoltzTraP2 26.3.1", "known_error": "We have no test on magnets, whose masses depend strongly on the functional."}, "notes": ["A carrier's mass is the harmonic mean over directions.", "The distance to the next band is the least at one k-point, among the states within 0.1 eV of the edge.", "Spin–orbit coupling on its heavy atoms can change the masses markedly.", "The moments are held in their order, which a real crystal may have lost at 300 K. Another order, even of nearly the same energy, can halve or double a heavy mass.", "Values are capped at 50 mₑ. A heavier mass is only rough, and the interpolation's noise can make it far too light.", "The remaining notes are on the crystal's structure and ground state.", "Without a U, the gap in r²SCAN+rVV10 of a compound with moments on an open d shell can be several times too narrow.", "The magnetic orders were compared without spin–orbit coupling, which is strong on Os, and can change which is lowest.", "r²SCAN+rVV10 can choose the wrong magnetic order, or give one to a crystal that really has none."], "caution": "Some of these results are doubtful; see the notes after them.", "values": {"electron_mass_mₑ": 2.8, "electron_masses_by_direction_mₑ": {"along b": 1.3, "along a": 3.5, "normal to the ab plane": "over 50"}, "electron_density_of_states_mass_mₑ": 3.5, "effective_density_of_conduction_states_at_300_K_per_cm3": 1.6e+20, "distance_to_the_next_conduction_band_of_its_spin_eV": 0.11, "hole_mass_mₑ": 1.4, "hole_masses_by_direction_mₑ": {"along b": 0.86, "along a": 1.1, "normal to the ab plane": 46}, "hole_density_of_states_mass_mₑ": 2.5, "effective_density_of_valence_states_at_300_K_per_cm3": 1e+20, "distance_to_the_next_valence_band_of_its_spin_eV": 0.12}, "structure": {"cell": {"a": 10.314, "b": 7.74, "c": 8.004, "beta": 92.36}, "sites": [["Na", "2a", 0, 0, 0], ["Os", "2c", 0, 0, 0.5], ["H", "4i", 0.2744, 0, 0.8039], ["Br", "4i", 0.2387, 0, 0.5071], ["Br", "4i", 0.2885, 0, 0.9852], ["Br", "8j", 0.0031, 0.2296, 0.715]], "relaxed_in": "r²SCAN+rVV10", "starting_structure": "a calculated one from the Alexandria database"}, "ground_state": {"method": "r²SCAN+rVV10", "program": "dft", "energy_above_hull_meV_per_atom": 8, "magnetic_order": "antiferromagnetic"}, "notes_on_the_results": {"notes": ["Electrons: 1.27 mₑ along b, 3.48 along a and 110 normal to the ab plane, with a harmonic mean of 2.76. Their density-of-states mass, with all bands and valleys, is 3.50 mₑ. At the edge's own wavevector, the next band of its spin lies 0.23 eV higher. Among the states within 0.1 eV of the edge, that vertical distance falls to about 0.11 eV.", "The gap of these bands, 0.67 eV, is well under HSE06's, 1.44, so their edges may be other states than the real ones, or have other shapes.", "The magnetic cell is twice as large as the crystal's primitive cell. That folds the bands, so the next band can be the same one, brought from another wavevector.", "The remaining notes are on the crystal's structure and ground state.", "The crystal's relaxation began in space group P-1 with 12 atoms in the primitive cell, and ended within 0.03 Å of the higher symmetry of space group C2/m."]}, "run_times": {"this_property": ["r²SCAN+rVV10 single point with band energies, 5 runs (24 atoms, 72 k-points, spin-polarised): from 37 s (bands at 261 k-points) to 2.0 min (bands at 320 k-points) on 16 vCPUs, summing to 6.5 min.", "BoltzTraP2, band interpolation and Boltzmann transport (24 atoms, 16 bands, 576 irreducible k-points): 6 s on 4 vCPUs (AMD EPYC).", "Together these used 1.8 vCPU-hours."]}}